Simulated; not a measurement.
{"formula": "Ag2Mn3S6", "space_group": "C2/m", "property": "magnetic ground state among collinear orders", "method": {"name": "r²SCAN", "program": "dft", "known_error": "On metals of V to Ni other than oxides and halides in our tests, it told rightly whether a magnet has a net moment or is an antiferromagnet in 82 of 96, made strong magnets' net moments 14% too large on average, and gave moments to 13 of 22 that have no magnetic order. Its competing phases and elements may have used one too. Put on one zero, their energies agreed within 0.13 meV per atom in nine of ten, but about one magnetic run in fifty ended in another state."}, "notes": ["The moments are spins alone, and a site's is that within a sphere whose radius is about 0.4 of its atom's shortest bond.", "A label such as Mn1 counts that element's sites, in the structure's order.", "The polarisation is averaged over about 0.1 eV.", "Without a U, r²SCAN can turn an insulating sulfide or selenide with moments into a metal, as r²SCAN did GaV₄S₈ in our tests, though most such metals had no gap in HSE06 either.", "r²SCAN can give a metal moments that are too large, or that the real one lacks, and can choose the wrong order."], "caution": "Some of these results are doubtful; see the notes after them.", "values": {"magnetic_order": "ferromagnetic", "kind_of_order_is_decided_in_this_method": true, "net_moment_μB_per_formula_unit": 11.0, "magnetisation_T": 0.62, "site_moments_μB": {"Ag": -0.06, "Mn1": 3.45, "Mn2": 3.71, "S1": -0.13, "S2": -0.08}, "spin_polarisation_at_fermi_level_percent": 100, "whole_band_gap_of_the_insulating_spin_eV": 1.2, "list_of_orders": [{"order": "parallel spins", "energy_meV_per_magnetic_atom": 0}, {"order": "spins opposed in none of the Mn1–Mn2 pairs at 3.45 Å, none of the Mn2–Mn2 pairs at 3.55 Å and half of the Mn1–Mn1 pairs at 6.61 Å", "energy_meV_per_magnetic_atom": 11.3}, {"order": "spins opposed in none of the Mn1–Mn2 pairs at 3.45 Å, none of the Mn2–Mn2 pairs at 3.55 Å and all of the Mn1–Mn1 pairs at 6.61 Å", "energy_meV_per_magnetic_atom": 19.2}, {"order": "spins opposed in all of the Mn1–Mn2 pairs at 3.45 Å, half of the Mn2–Mn2 pairs at 3.55 Å and all of the Mn1–Mn1 pairs at 6.61 Å", "energy_meV_per_magnetic_atom": 26}]}, "structure": {"cell": {"a": 6.22, "b": 10.388, "c": 6.614, "beta": 104.54}, "sites": [["Ag", "4g", 0, 0.1653, 0], ["Mn", "2c", 0, 0, 0.5], ["Mn", "4h", 0, 0.3322, 0.5], ["S", "4i", 0.2775, 0, 0.3038], ["S", "8j", 0.2048, 0.1673, 0.7162]], "relaxed_in": "r²SCAN", "starting_structure": "a calculated one from the Alexandria database"}, "ground_state": {"method": "r²SCAN", "program": "dft", "energy_above_hull_meV_per_atom": 14}, "notes_on_the_results": {"notes": ["By their coarse meshes of k-points, the list's energies can be several meV off.", "This is the lowest state found from 15 collinear starts. The list's distances and energies, per Mn, are from rougher runs with fewer k-points, on the structure relaxed from parallel spins. With the two compared states relaxed and with the full k-points, the best other state of short period (spins opposed in none of the Mn1–Mn2 pairs at 3.45 Å, none of Mn2–Mn2 at 3.55 Å and all of Mn1–Mn1 at 6.61 Å) lies 12.8 meV per Mn higher. An order that turns over less often, as with two layers up and two down, or unevenly, as with one spin in four, lies closer to parallel spins, at +8.9 meV per Mn with the full k-points, but isn't counted as the best other state. The list leaves out further states, from +40 up.", "The best other state, which lay at +19.2 meV per Mn in the rougher runs, has relaxed into a structure that differs from the ground state's by a strain of up to 3.0% and shifts of up to 0.08 Å. A start with parallel spins that is relaxed from there reaches no clearly lower form.", "It is a half-metal, with its gap in the minority spin."]}}